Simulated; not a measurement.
{"formula": "La3InB", "space_group": "Pm-3m", "property": "surface energy and work function", "of": {"face": "(1 0 0)", "terminations": ["La2B, with LaIn at 2.67 Å beneath it as cut", "LaIn, with La2B at 2.67 Å beneath it as cut"]}, "method": {"name": "r²SCAN on a slab", "program": "dft", "known_error": "In our r²SCAN tests, work functions were 0.2 eV too low on average and up to 0.7 (37 faces of 16 crystals), and five elements' mean surface energies within 21% of measurement; compounds' are untested."}, "notes": ["The surface stress is rough: in our test on one face of a metal, it went from 0.8 to 1.9 N/m with the mesh and the thickness.", "The cut breaks 14.0 La–In (3.78 Å), 14.0 La–La (3.78 Å) and 3.5 La–B (2.67 Å) bonds per nm², for the two new faces together.", "The slab's two sides differ, so its energy and stress are their means, and any pair of numbers is in the order of the terminations.", "The slab is bare and stoichiometric. A learned potential (PET-OMat) chose its cut and starting positions, from which r²SCAN relaxed it, with its middle held. A reconstruction may have been missed, and no other thickness was tried."], "values": {"mean_surface_energy_J_per_m2": 0.72, "work_function_eV": [2.84, 2.77], "mean_tensile_surface_stress_averaged_over_directions_N_per_m": 0.5, "outer_atoms_move_out_from_slab_middle_A": [{"La": -0.05, "B": -0.14}, {"La": 0.0, "In": -0.49}]}, "structure": {"cell": {"a": 5.348}, "sites": [["La", "3c", 0, 0.5, 0.5], ["In", "1a", 0, 0, 0], ["B", "1b", 0.5, 0.5, 0.5]], "relaxed_in": "r²SCAN", "starting_structure": "a calculated one from the Materials Project", "slab": {"atoms": 15, "thickness_A": 16.0, "surface_cell": {"a": 5.35, "b": 5.35, "gamma": 90.0}}}, "ground_state": {"method": "r²SCAN", "program": "dft", "energy_above_hull_meV_per_atom": 196, "magnetic_order": "none"}, "run_times": {"this_property": ["The learned potential PET-OMat, first guess at the structure, which DFT may not use (5 atoms): 10 s on 4 vCPUs (AMD EPYC).", "The learned potential PET-OMat, screening and relaxations of candidate slabs, 3 runs (at most 112 atoms): from 43 s (1 face) to 3.1 min (7 faces) on 16 vCPUs (AMD EPYC), summing to 5.0 min.", "r²SCAN relaxation in a fixed cell, 4 runs (cell with vacuum): from 23 s (15 atoms, 49 k-points, 5 steps) to 1.7 min (50 atoms, 15 k-points, 8 steps) on 16 vCPUs (AMD EPYC), summing to 3.4 min.", "r²SCAN single point, 5 runs: from 18 s (15 atoms, 121 k-points, cell with vacuum) to 2.1 min (50 atoms, 40 k-points, cell with vacuum) on 16 vCPUs (AMD EPYC), summing to 4.7 min.", "r²SCAN single point, 3 runs (5 atoms): from 23 s (1,573 k-points) to 47 s (1,584 k-points) on 4 vCPUs (AMD EPYC), summing to 1.9 min.", "Together these used 3.7 vCPU-hours.", "These runs were for 4 cuts of its faces together."]}}